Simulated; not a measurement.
{"what": "the O 1s XPS line, atom by atom", "series": ["the O 1s line in this stack, by the atom's bonds and depth, with typical atoms of the commonest and the most unlike bondings", "the O 1s line of a film, from that of the amorphous Al₂O₃ beside it, by the film", "the O 1s line of O in each bonding at an interface, from that of the amorphous Al₂O₃ there, by the stack"], "stack": "amorphous Al₂O₃ on amorphous SiO₂", "model": "The clean cell has 235 atoms and is 11.0 × 11.0 Å in the plane. It repeats 11 Å of amorphous Al₂O₃ and 13 Å of amorphous SiO₂, with no vacuum. The periodic stack has 11 Å of amorphous Al₂O₃ and 13 Å of amorphous SiO₂, with two abrupt interfaces and no hydrogen. Both glasses were melted and quenched together, with walls to keep their cations from mixing, on the learned potential NEP89, and then annealed on the learned potential PET-MAD, while a restraint kept the layers from polarising along the normal. This one was chosen from 8 that r²SCAN relaxed, by their energies, gaps, built-in fields and odd coordinations. r²SCAN aged it by keeping whichever of 140 local disturbances lowered it, and relaxed its atoms and its period at a fixed area. It is one model of many possible local structures.", "method": "XPS binding energies by ΔSCF in VASP 6.6.1, with plane waves to 420 eV and PAW potentials, in the screened hybrid HSE06, the meta-GGA r²SCAN and the GGA PBEsol, each self-consistent. A binding energy is the total energy with one core electron taken from one atom, less the ground state's, with the atoms held. The valence electrons relax about the hole. The hole is spherical and has no spin, and the other core electrons are frozen, so there are no multiplets, spin–orbit splittings, satellites or widths. The structures were relaxed beforehand in our DFT code's HSE06. The runs have the one k-point (¼, ¼, ¼). The electron leaves the cell, and the hole's periodic images are removed by this study's own solution of Komsa and Pasquarello's model, with the layers' calculated optical permittivities. That leaves a lone hole at its nearest interface, with the thick layer on each side going on for ever, and with any layer of under 8.5 Å between them as it is. No layer has free carriers. The PAW files are Al_GW, O and Si_GW. VASP's warning from BRMIX comes once, as a charged cell's run starts from neutral atoms' densities, and is harmless there. Where mixing didn't settle, a run went on by direct minimisation, and any error from FEXCP is that first try's.", "known_errors": "Against measurements, this study's HSE06 values (r²SCAN's at metals) were off on average by 0.32 eV (28.4%) in 55 shifts of atoms at interfaces or defects (with the right sign in 50 of the 51 of 0.3 eV or more), 0.33 eV (12.1%) in 16 shifts between layers (with the right sign in 16 of the 16 of 0.3 eV or more) and 0.42 eV (42% of a typical shift of 1 eV) in 38 lines counted from another element's or from a metal's Fermi level. Our marks are 25% with nine right signs in ten for each of the first two groups, and 0.5 eV for the third. By those, the first misses. Without GeO₂'s values, whose miss led us to change Ge's PAW file, the first group was 0.29 eV (26.6%) off, and the first misses. 49 more measured values have no calculated one. A measured peak's assignment to a bonding is itself often inferred, and some were measured on another shell, as Ga's and Ge's 3d. Of the shifts in the first two groups, O's 12 were 0.50 eV (32.1%) off. As a test of the frozen core, HSE06's shifts between gas molecules were set against all-electron ΔSCF in PySCF: O 1s was, on average over 15 shifts, 0.02 eV (1%) off. In r²SCAN, a cell of twice the area moved six shifts in three clean stacks by up to 0.04 eV (4% of a shift of 1 eV), and a 4 × 4 mesh of k-points by up to 0.01. A shift between two layers includes this model's interface dipole. Its error can only be judged from the band offsets, which have the functional's own error too.", "conventions": "A shift is positive where the binding energy is higher, and counts from a layer's mean line in the clean stack: O 1s from that of the amorphous Al₂O₃. A mean line is that of the layer's regular inner atoms, with their mean initial state and the mean screening of up to three of them. A shift's initial-state part is that of the core's Kohn–Sham level in the ground state, and its final-state part is the rest, which comes from how the hole is screened. Each binding energy is calculated as a difference from the same line in a gas, and put on an absolute scale by the measured O 1s at 539.9 eV in H₂O (as given in Huang, J. Chem. Theory Comput., 20, 7990, 2024). A shift uses no measured value. The valence edge of amorphous Al₂O₃ is its bulk's, at the layer's middle in the clean stack, in each functional's own bands, and a crystal's includes spin–orbit coupling. Its distance from this cell's last filled level is our DFT code's, with r²SCAN's for PBEsol. A measurement from the Fermi level is higher by that level's height over the edge. An IAO charge is an atom's charge in our DFT code's intrinsic atomic orbitals, in HSE06, without the hole. Atoms keep their numbers in the clean stack. A depth counts from the plane that divides two layers, which an interface's own atoms can lie on either side of. Interface 1 is amorphous Al₂O₃ under amorphous SiO₂. Interface 2 is amorphous Al₂O₃ over amorphous SiO₂.", "mean_lines": [{"line": "O 1s", "layer": "amorphous Al₂O₃", "inner_atoms": 36, "of_which_a_hole_counts_in_the_mean": 3, "shift_eV": "the zero", "O 1s binding energy from the valence edge of amorphous Al₂O₃, eV": {"HSE06": 528.57, "r²SCAN": 529.46, "PBEsol": 529.8}, "standard_deviation_of_their_initial_state_shifts_in_PBEsol_eV": 0.51, "slope_of_the_layer's_initial_state_shifts_along_z_in_PBEsol_eV_per_nm": -0.09, "part of the line that is screening by the other layers, in the continuum model, eV": 0.03}, {"line": "O 1s", "layer": "amorphous SiO₂", "inner_atoms": 33, "of_which_a_hole_counts_in_the_mean": 3, "shift_eV": {"HSE06": 0.68, "r²SCAN": 0.68, "PBEsol": 0.68}, "O 1s binding energy from the valence edge of amorphous Al₂O₃, eV": {"HSE06": 529.25, "r²SCAN": 530.14, "PBEsol": 530.48}, "standard_deviation_of_their_initial_state_shifts_in_PBEsol_eV": 0.16, "slope_of_the_layer's_initial_state_shifts_along_z_in_PBEsol_eV_per_nm": -0.02, "part of the line that is screening by the other layers, in the continuum model, eV": -0.04}], "atoms_with_a_hole": [{"atom": "O73", "place": "5.2 Å into the amorphous Al₂O₃ from interface 1", "bonds_angstrom": {"Al33": 1.748, "Al45": 1.838, "Al36": 1.884}, "bond_angles_degrees": [99, 126, 135], "iao_charge": -0.88, "O 1s shift, eV": {"HSE06": 0.0, "r²SCAN": 0.0, "PBEsol": -0.01}, "parts_of_PBEsol's_shift_eV": {"initial_state": 0.07, "final_state": -0.08}}, {"atom": "O177", "place": "4.7 Å into the amorphous Al₂O₃ from interface 1", "bonds_angstrom": {"Al19": 1.721, "Al30": 1.75, "Al18": 1.831}, "bond_angles_degrees": [104, 110, 139], "iao_charge": -0.91, "O 1s shift, eV": {"HSE06": -0.61, "r²SCAN": -0.61, "PBEsol": -0.55}, "parts_of_PBEsol's_shift_eV": {"initial_state": -0.73, "final_state": 0.18}}, {"atom": "O116", "place": "2.4 Å into the amorphous Al₂O₃ from interface 1", "bonds_angstrom": {"Al52": 1.797, "Al9": 1.944, "Al47": 2.055, "Al8": 2.129}, "iao_charge": -0.86, "O 1s shift, eV": {"HSE06": -0.01, "r²SCAN": -0.01, "PBEsol": 0.02}, "parts_of_PBEsol's_shift_eV": {"initial_state": 0.28, "final_state": -0.26}}, {"atom": "O178", "place": "1.0 Å into the amorphous Al₂O₃ from interface 1", "bonds_angstrom": {"Al52": 1.744, "Al4": 1.884, "Al8": 1.917}, "bond_angles_degrees": [96, 100, 164], "iao_charge": -0.91, "O 1s shift, eV": {"HSE06": -0.21, "r²SCAN": -0.21, "PBEsol": -0.19}, "parts_of_PBEsol's_shift_eV": {"initial_state": -0.14, "final_state": -0.05}}, {"atom": "O110", "place": "0.5 Å into the amorphous Al₂O₃ from interface 1", "bonds_angstrom": {"Si132": 1.605, "Al6": 1.771}, "bond_angles_degrees": [131], "iao_charge": -0.93, "O 1s shift, eV": {"HSE06": -0.46, "r²SCAN": -0.44, "PBEsol": -0.46}, "parts_of_PBEsol's_shift_eV": {"initial_state": -0.6, "final_state": 0.14}}, {"atom": "O219", "place": "0.8 Å into the amorphous SiO₂ from interface 1", "bonds_angstrom": {"Si136": 1.649, "Al50": 1.888, "Al22": 1.926}, "bond_angles_degrees": [93, 127, 136], "iao_charge": -0.89, "O 1s shift, eV": {"HSE06": 0.4, "r²SCAN": 0.39, "PBEsol": 0.4}, "parts_of_PBEsol's_shift_eV": {"initial_state": 0.22, "final_state": 0.18}}, {"atom": "O65", "place": "1.3 Å into the amorphous SiO₂ from interface 1", "bonds_angstrom": {"Si132": 1.614, "Si136": 1.623}, "bond_angles_degrees": [125], "iao_charge": -0.9, "O 1s shift, eV": {"HSE06": 0.61, "r²SCAN": 0.61, "PBEsol": 0.58}, "parts_of_PBEsol's_shift_eV": {"initial_state": 0.12, "final_state": 0.46}}, {"atom": "O171", "place": "1.4 Å into the amorphous SiO₂ from interface 1", "bonds_angstrom": {"Si131": 1.604, "Al4": 1.76}, "bond_angles_degrees": [143], "iao_charge": -0.93, "O 1s shift, eV": {"HSE06": -0.62, "r²SCAN": -0.59, "PBEsol": -0.58}, "parts_of_PBEsol's_shift_eV": {"initial_state": -0.88, "final_state": 0.3}}, {"atom": "O78", "place": "6.2 Å into the amorphous SiO₂ from interface 1", "bonds_angstrom": {"Si138": 1.606, "Si146": 1.616}, "bond_angles_degrees": [161], "iao_charge": -0.93, "O 1s shift, eV": {"HSE06": 0.48, "r²SCAN": 0.5, "PBEsol": 0.52}, "parts_of_PBEsol's_shift_eV": {"initial_state": -0.16, "final_state": 0.68}}, {"atom": "O127", "place": "6.3 Å into the amorphous SiO₂ from interface 1", "bonds_angstrom": {"Si143": 1.598, "Si145": 1.609}, "bond_angles_degrees": [141], "iao_charge": -0.92, "O 1s shift, eV": {"HSE06": 0.78, "r²SCAN": 0.79, "PBEsol": 0.78}, "parts_of_PBEsol's_shift_eV": {"initial_state": 0.09, "final_state": 0.69}}, {"atom": "O232", "place": "6.1 Å into the amorphous SiO₂ from interface 2", "bonds_angstrom": {"Si145": 1.62, "Si152": 1.629}, "bond_angles_degrees": [135], "iao_charge": -0.92, "O 1s shift, eV": {"HSE06": 0.68, "r²SCAN": 0.69, "PBEsol": 0.69}, "parts_of_PBEsol's_shift_eV": {"initial_state": 0.04, "final_state": 0.65}}, {"atom": "O229", "place": "0.8 Å into the amorphous SiO₂ from interface 2", "bonds_angstrom": {"Si135": 1.585, "Si153": 1.623}, "bond_angles_degrees": [137], "iao_charge": -0.88, "O 1s shift, eV": {"HSE06": 1.67, "r²SCAN": 1.66, "PBEsol": 1.6}, "parts_of_PBEsol's_shift_eV": {"initial_state": 1.05, "final_state": 0.55}}, {"atom": "O102", "place": "0.2 Å into the amorphous SiO₂ from interface 2", "bonds_angstrom": {"Si142": 1.611, "Al24": 1.716}, "bond_angles_degrees": [124], "iao_charge": -0.93, "O 1s shift, eV": {"HSE06": 0.06, "r²SCAN": 0.07, "PBEsol": 0.07}, "parts_of_PBEsol's_shift_eV": {"initial_state": -0.21, "final_state": 0.28}}, {"atom": "O74", "place": "1.2 Å into the amorphous Al₂O₃ from interface 2", "bonds_angstrom": {"Al40": 1.694, "Al1": 1.698}, "bond_angles_degrees": [129], "iao_charge": -0.94, "O 1s shift, eV": {"HSE06": -1.12, "r²SCAN": -1.09, "PBEsol": -1.05}, "parts_of_PBEsol's_shift_eV": {"initial_state": -1.04, "final_state": -0.01}}, {"atom": "O111", "place": "1.6 Å into the amorphous Al₂O₃ from interface 2", "bonds_angstrom": {"Si163": 1.648, "Al29": 1.79, "Al17": 1.797}, "bond_angles_degrees": [114, 118, 125], "iao_charge": -0.89, "O 1s shift, eV": {"HSE06": 1.32, "r²SCAN": 1.31, "PBEsol": 1.25}, "parts_of_PBEsol's_shift_eV": {"initial_state": 0.9, "final_state": 0.35}}, {"atom": "O67", "place": "1.8 Å into the amorphous Al₂O₃ from interface 2", "bonds_angstrom": {"Al35": 1.754, "Al48": 1.809, "Al41": 1.812}, "bond_angles_degrees": [95, 111, 131], "iao_charge": -0.91, "O 1s shift, eV": {"HSE06": 0.51, "r²SCAN": 0.51, "PBEsol": 0.49}, "parts_of_PBEsol's_shift_eV": {"initial_state": 0.38, "final_state": 0.11}}, {"atom": "O92", "place": "5.4 Å into the amorphous Al₂O₃ from interface 2", "bonds_angstrom": {"Al19": 1.727, "Al15": 1.741}, "bond_angles_degrees": [104], "iao_charge": -0.93, "O 1s shift, eV": {"HSE06": -1.07, "r²SCAN": -1.05, "PBEsol": -1.01}, "parts_of_PBEsol's_shift_eV": {"initial_state": -0.75, "final_state": -0.26}}, {"atom": "O95", "place": "5.5 Å into the amorphous Al₂O₃ from interface 2", "bonds_angstrom": {"Al10": 1.777, "Al46": 1.818, "Al20": 1.894}, "bond_angles_degrees": [109, 115, 127], "iao_charge": -0.88, "O 1s shift, eV": {"HSE06": 0.5, "r²SCAN": 0.49, "PBEsol": 0.46}, "parts_of_PBEsol's_shift_eV": {"initial_state": 0.57, "final_state": -0.11}}], "agreement_of_the_functionals_on_those_shifts": {"margin": 0.1, "all methods": {"on_each_atom's_sign": {"agree": 15, "disagree": 0, "too_close_to_tell": 3}, "on_each_pair's_order": {"agree": 137, "disagree": 0, "too_close_to_tell": 16}}, "r²SCAN against HSE06": {"on_each_atom's_sign": {"agree": 15, "disagree": 0, "too_close_to_tell": 3}, "on_each_pair's_order": {"agree": 140, "disagree": 0, "too_close_to_tell": 13}, "mean_difference": 0.00611, "mean_absolute_difference_as_percent_of_the_mean_size": 1.7, "mean_absolute_difference_in_changes_between_atoms_as_percent_of_their_mean_size": 1.7}, "PBEsol against HSE06": {"on_each_atom's_sign": {"agree": 15, "disagree": 0, "too_close_to_tell": 3}, "on_each_pair's_order": {"agree": 137, "disagree": 0, "too_close_to_tell": 16}, "mean_difference": 0.00556, "mean_absolute_difference_as_percent_of_the_mean_size": 5.2, "mean_absolute_difference_in_changes_between_atoms_as_percent_of_their_mean_size": 5.5}}, "PBEsol's initial-state shifts of all the O atoms, with no hole": [{"layer": "amorphous Al₂O₃", "bonded_to": "two Al", "atoms": 4, "mean_eV": -0.87, "range_eV": [-1.1, -0.59]}, {"layer": "amorphous Al₂O₃", "bonded_to": "three Al", "atoms": 57, "mean_eV": 0.06, "range_eV": [-0.92, 1.06]}, {"layer": "amorphous Al₂O₃", "bonded_to": "four Al", "atoms": 2, "mean_eV": 0.31, "range_eV": [0.28, 0.33]}, {"layer": "amorphous SiO₂", "bonded_to": "two Al and one Si", "atoms": 15, "mean_eV": 0.64, "range_eV": [-0.01, 1.59]}, {"layer": "amorphous SiO₂", "bonded_to": "one Al and one Si", "atoms": 15, "mean_eV": -0.48, "range_eV": [-0.96, -0.03]}, {"layer": "amorphous SiO₂", "bonded_to": "two Si", "atoms": 55, "mean_eV": 0.06, "range_eV": [-0.55, 1.32]}], "median minutes for one hole on 32 CPUs, with each functional starting from the last one's orbitals": {"PBEsol": 2.7, "r²SCAN": 3.2, "HSE06": 12.9}, "run_times": ["single points of the ground state in VASP, in PBEsol, then r²SCAN, then HSE06 (235 atoms): 1,848 s on 32 vCPUs (AMD EPYC).", "single points with a core hole in VASP, in PBEsol, then r²SCAN, then HSE06, 18 runs (235 atoms): 715 to 1,902 s each on 32 vCPUs (AMD EPYC, Intel Xeon)."]}